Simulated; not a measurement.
{"title": "On δ-ZnCl₂(100), H(Me₂amd) hands one Me₂amd to one Zn atom, and leaves with one of the surface's halogen atoms", "sort": "barrier of a ligand exchange", "process": "A model of a step in thermal atomic layer etching. Materials and reagents are varied systematically, so this pair needn't be a known or workable etch.", "equation": "Cl* + H(Me₂amd) → Me₂amd* + HCl", "notation": "A star marks what is bound to the surface. Each gas is the one written molecule, though some would condense or form dimers, as those of Al and Ga do strongly. Me₂amd is N,N'-dimethylacetamidinate.", "surface": "δ-ZnCl₂(100). The reacting atom is one of the top Zn atoms, chosen for its low coordination. It starts with 4 Cl as neighbours, of which no Cl is terminal. Only paths that hand the ligand to that atom were searched.", "series": [{"series": "On chlorides, heavier halides and chlorinated surfaces, H(Me₂amd) hands one Me₂amd to a metal atom, and leaves with one of the surface's halogen atoms", "what_changes": "the surface", "here": "δ-ZnCl₂(100)"}, {"series": "On δ-ZnCl₂(100), HL hands one L to one Zn atom, and leaves with one of the surface's halogen atoms", "what_changes": "the ligand L", "here": "Me₂amd"}], "method": {"slab": "The slab was cut from the crystal, at r²SCAN+rVV10's lattice, as a stoichiometric and nonpolar one whose ending the learned potential PET-MAD chose. Both its sides were relaxed in r²SCAN+rVV10 before its lowest atoms were held. For this record DFT relaxed all but the 25 held atoms of the slab's 72 (Zn₂₄Cl₄₈), in a periodic cell of 14.26 by 14.26 Å at 64° (1.82 nm²) that is 27.5 Å high.", "dft": "Plane-wave PAW DFT, with a cutoff of 510 eV (around which the plane waves fade out), the Γ point alone, Gaussian smearing of 0.02 eV and a dipole correction. Each gas is one molecule in a box, at the same cutoff. Structures were converged on r²SCAN+rVV10's own forces, to 0.03 eV/Å unless a doubt says otherwise, by our optimiser, in which a learned potential only chooses the next point. Each energy is then a single point with a search for lower electronic states, magnetic ones included. The values in HSE06-D3(BJ), rev-vdW-DF2, RPBE and ωB97M-V are such single points on r²SCAN+rVV10's structures, and not those methods' own minima or saddles. RPBE has no dispersion term, so can put a state that dispersion binds, as it does a large adsorbed molecule, far too high.", "search": "Paths were searched with the potential PET-MAD (PET-MAD-S 1.6, learned from r²SCAN without spin), with D3(BJ) added. From 32 choices of reacting atoms it relaxed 160 poses with the bonds half made, tried to climb from 32 of them to saddles, and drove the bonds from 20 other starts, and found 15 paths, repeats included. The choices were of these sorts: H goes to a bridging Cl of the same Zn atom; H goes to a bridging Cl that isn't bonded to that Zn atom. 2 of the lowest paths were then tried in DFT. The record gives one that runs downhill from the gas if there is one, and otherwise the lowest, preferring those without side reactions. A lower path, or another reaction altogether, may exist. Any barrier between the gas and the path's start wasn't searched for in DFT. Where a path's products lie above its saddle, it was ranked mostly by their energy in the potential. The potential also searched for deeper bound states, from about 30 starts in which the ligand had already passed. In r²SCAN+rVV10, none had a rise to the products over 0.1 eV above the path's largest.", "zero_point_terms": "They are harmonic, from the vibrations of 18 atoms at and around the reacting bonds, with all the others held. None is given for a value whose free molecule isn't wholly among those atoms.", "warnings": "The optimiser's points go through the program's interface for dynamics, which can warn of a trajectory's energy whenever the search jumps to an unrelated structure. A real change of electronic state at a given structure shows against its single point, and is then listed as a doubt."}, "known_errors": ["This sort missed our check against the temperatures at which chlorosilanes begin to exchange Cl for F on fluoride powders, which tests only an order. Over 14 cases, the path's highest point over the free reagent in r²SCAN+rVV10 put 16 of 22 like pairs (73%) in the measured order, where the mark was 75% and chance gives 50%. No other reagent or sort of surface was tested. Si(CH₃)₄, which doesn't react, lay above SiCl₄ on 5 of the 5 fluorides that have both values, where the mark was 5 of 6. No single step's measured barrier was found.", "A search with twice the effort and another seed led DFT to a highest saddle or a product over 0.1 eV lower in 8 of 28 repeated cases (by up to 1.19 eV), and to another sort of outcome in 3. On bare oxides alone, it found a lower one in 4 of 7. A finer k-mesh changed 14 cases' energies by 0.003 eV on average (0.4% of their mean size), and by at most 0.01.", "Molecules and crystals passed our check of the changes between like cases, against measured or tabulated enthalpies, which include the vibrations that these energies lack. r²SCAN+rVV10's mean errors, with their shares of the enthalpies' mean size, were 0.17 eV (5%) for 19 sublimations of halides, 0.10 eV (9%) for 13 gaseous dimers and adducts, 0.31 eV (33%) for 9 gas reactions that each exchange two to four F for Cl (half of it from InF₃ alone) and 0.33 eV (35%) for 4 reactions that form gaseous acetylacetonates. In the first two groups its values mostly lie above the enthalpies. On r²SCAN+rVV10's structures the four shares were 4, 8, 50 and 52% in HSE06-D3(BJ); 11, 10, 39 and 46% in rev-vdW-DF2; 43, 42, 41 and 53% in RPBE; 4, 5, 35 and 24% in ωB97M-V.", "Energies are electronic ones, extrapolated to no smearing, with no zero-point, thermal or entropy terms and no spin–orbit coupling. They hold for this slab and coverage, and the slab's size wasn't varied for this case."], "doubts": ["Some of these results are doubtful; see the notes after them."], "reacting_bonds": {"site_and_mechanism": "H goes to a bridging Cl of the same Zn atom", "bonds_to_form": ["N78–Zn21", "H73–Cl63"], "bonds_to_break": ["H73–N74"], "bonds_free_to_break_or_stay": ["Cl63–Zn21"]}, "outcome": "No saddle was found. The atoms were dragged into the product's bonding, and fell out of it when they were let go. So as far as it was followed, the step needs only the rise to the products apart. The rest of the way to the gas wasn't calculated.", "values": [{"quantity": "rise with no saddle", "definition": "The energy of the products apart less that of the path's start. r²SCAN+rVV10 found no saddle on the way. The other methods didn't test for one.", "eV": {"r²SCAN+rVV10": 2.77, "HSE06-D3(BJ)": 2.73, "rev-vdW-DF2": 2.51, "RPBE": 1.55, "ωB97M-V": 2.82}, "agreement": "The slab's 4 methods with dispersion span 0.31 eV, or 11% of r²SCAN+rVV10's value.", "zero_point_term_to_add_eV": {"r²SCAN+rVV10": -0.21}}, {"quantity": "adsorption energy", "definition": "The energy of the path's start less that of the reactants apart. It's negative where the gas binds, before it reacts. Only places near the reacting sites were searched.", "eV": {"r²SCAN+rVV10": -1.11, "HSE06-D3(BJ)": -1.09, "rev-vdW-DF2": -1.02, "RPBE": -0.04, "ωB97M-V": -1.17}, "agreement": "The slab's 4 methods with dispersion agree on the sign, and span 0.15 eV, or 14% of r²SCAN+rVV10's value. RPBE, without dispersion, has the same sign as r²SCAN+rVV10."}, {"quantity": "reaction energy", "definition": "The energy of the products apart less that of the reactants apart. It's negative where the step releases energy. The surface after was relaxed from this path's end, and may not be in its lowest form.", "eV": {"r²SCAN+rVV10": 1.66, "HSE06-D3(BJ)": 1.65, "rev-vdW-DF2": 1.49, "RPBE": 1.51, "ωB97M-V": 1.65}, "agreement": "The slab's 4 methods with dispersion agree on the sign, and span 0.17 eV, or 10% of r²SCAN+rVV10's value. RPBE, without dispersion, has the same sign as r²SCAN+rVV10."}, {"quantity": "reaction energy once the surface has settled", "definition": "The same equation's energy, with the surface after in the lowest form that a separate search found for the ligand on that atom. It was relaxed by DFT, at a cutoff of 570 eV throughout, and no path to it was calculated. This record's doubts don't cover that form.", "eV": {"r²SCAN+rVV10": 0.29, "rev-vdW-DF2": 0.27, "RPBE": 1.02, "HSE06-D3(BJ)": 0.35, "ωB97M-V": 0.25}, "agreement": "The slab's 4 methods with dispersion agree on the sign, and span 0.10 eV, or 34% of r²SCAN+rVV10's value. RPBE, without dispersion, has the same sign as r²SCAN+rVV10."}], "states": {"about": "All of these are r²SCAN+rVV10's, unless a key names another method. An atom's number is its place in the cell, and a bonded neighbour is any atom within about 1.3 times the sum of the covalent radii, which at a saddle can be a mere contact. Energies count from the surface before the step, with any arriving gas far away. Stiff vibrations are the harmonic ones above 1300 cm⁻¹, of the atoms around the reacting bonds alone. A slab's gap and edges are those of the whole thin slab at its k-points, surface states and underside included, so they aren't the material's own. Where a molecule has no bound empty level, its LUMO is a state of its box. The dipole is the whole cell's, and is positive where its positive end is on top.", "in_order": [{"state": "the surface before the step", "is": "a minimum", "lengths_Å": {"Cl63–Zn21": 2.29}, "bonded_neighbours_Å": {"Zn21": "Cl45 2.27, Cl48 2.27, Cl63 2.29, Cl62 2.31", "Cl63": "Zn11 2.29, Zn21 2.29"}, "bader_charges_e": {"Zn21": 1.19, "Cl63": -0.59}, "gap_eV": {"r²SCAN+rVV10": 3.82, "HSE06-D3(BJ)": 4.74}, "band_edges_from_the_vacuum_eV": {"r²SCAN+rVV10": {"highest_filled": -7.2, "lowest_empty": -3.38}, "HSE06-D3(BJ)": {"highest_filled": -7.83, "lowest_empty": -3.09}}, "dipole_e_Å": 0.49}, {"state": "the arriving gas", "is": "a molecule of C₄H₁₀N₂", "lengths_Å": {"H73–N74": 1.0}, "bonded_neighbours_Å": {"H73": "N74 1.00", "N74": "H73 1.00, C76 1.37, C75 1.45", "N78": "C76 1.28, C79 1.45"}, "bader_charges_e": {"H73": 0.39, "N74": -1.21, "N78": -1.25}, "homo_lumo_gap_eV": {"r²SCAN+rVV10": 4.96, "HSE06-D3(BJ)": 5.26}}, {"state": "the path's start", "is": "a minimum", "energy_eV": -1.11, "lengths_Å": {"N78–Zn21": 2.04, "H73–Cl63": 2.36, "H73–N74": 1.01, "Cl63–Zn21": 2.43}, "bonded_neighbours_Å": {"Zn21": "N78 2.04, Cl45 2.34, Cl62 2.36, Cl63 2.43, Cl48 2.71", "Cl63": "Zn11 2.25, Zn21 2.43", "H73": "N74 1.01", "N74": "H73 1.01, C76 1.34, C75 1.45", "N78": "C76 1.31, C79 1.46, Zn21 2.04"}, "bader_charges_e": {"Zn21": 1.23, "Cl63": -0.62, "H73": 0.43, "N74": -1.26, "N78": -1.27, "sum over the atoms from the gas": 0.16}, "gap_eV": {"r²SCAN+rVV10": 3.4, "HSE06-D3(BJ)": 4.3}, "dipole_e_Å": 1.31}, {"state": "the path's end", "is": "no minimum, but the point to which the atoms were dragged", "energy_eV": 1.55, "lengths_Å": {"N78–Zn21": 2.0, "H73–Cl63": 1.29, "H73–N74": 2.42, "Cl63–Zn21": 4.68}, "other_bonds_since_the_reactants": "Zn11–Cl36, Zn19–Cl48, Zn21–N74 and Zn21–C76 formed, and Zn11–Cl63, Zn19–Cl58 and Zn21–Cl48 parted"}, {"state": "the surface after the step", "is": "a minimum", "lengths_Å": {"N78–Zn21": 1.99}, "bonded_neighbours_Å": {"Zn21": "N78 1.99, N74 2.01, Cl62 2.29, Cl45 2.33, C76 2.40", "N74": "C76 1.33, C75 1.44, Zn21 2.01", "N78": "C76 1.33, C79 1.44, Zn21 1.99"}, "bader_charges_e": {"Zn21": 1.2, "N74": -1.3, "N78": -1.31}, "gap_eV": {"r²SCAN+rVV10": 1.74, "HSE06-D3(BJ)": 2.59}, "band_edges_from_the_vacuum_eV": {"r²SCAN+rVV10": {"highest_filled": -4.86, "lowest_empty": -3.12}, "HSE06-D3(BJ)": {"highest_filled": -5.43, "lowest_empty": -2.84}}, "dipole_e_Å": 0.73, "other_bonds_since_the_reactants": "Zn11–Cl36, Zn19–Cl48, Zn21–N74 and Zn21–C76 formed, and Zn19–Cl58 and Zn21–Cl48 parted"}, {"state": "the leaving gas", "is": "a molecule of HCl", "lengths_Å": {"H73–Cl63": 1.28}, "stiff_vibrations_per_cm": [2971], "bonded_neighbours_Å": {"Cl63": "H73 1.28", "H73": "Cl63 1.28"}, "bader_charges_e": {"Cl63": -0.29, "H73": 0.29}, "homo_lumo_gap_eV": {"r²SCAN+rVV10": 7.77, "HSE06-D3(BJ)": 8.29}}]}, "structures": {"about": "Positions in Å of the reacting groups and the atoms that hold them, with the vacuum along +z. The minima and saddles are r²SCAN+rVV10's. The slab is periodic in its plane, so two bonded atoms may be printed a cell apart.", "the path's start": "Zn11 12.41 8.00 14.42; Zn21 12.03 12.00 15.32; Cl45 13.92 12.36 13.99; Cl48 10.92 11.68 12.87; Cl62 10.19 13.44 15.69; Cl63 11.64 9.64 15.76; H73 13.89 10.22 16.21; N74 14.59 10.71 16.76; C75 15.84 10.02 16.97; C76 14.20 11.86 17.33; C77 15.16 12.49 18.29; N78 13.03 12.38 17.06; C79 12.63 13.55 17.84; H80 16.70 10.62 16.66; H81 15.98 9.73 18.02; H82 15.83 9.11 16.37; H83 14.87 12.28 19.32; H84 16.17 12.13 18.15; H85 15.16 13.58 18.17; H86 12.95 13.47 18.88; H87 11.55 13.63 17.83; H88 13.03 14.48 17.42", "the surface after the step": "Zn11 13.18 7.36 13.72; Zn21 12.45 12.84 16.13; Cl45 13.65 12.37 14.20; Cl48 10.52 12.13 12.77; Cl62 10.32 13.68 15.98; N74 12.89 11.38 17.43; C75 12.81 9.96 17.72; C76 13.67 12.22 18.10; C77 14.52 11.84 19.27; N78 13.64 13.45 17.61; C79 14.39 14.53 18.18; H80 13.78 9.46 17.61; H81 12.43 9.75 18.72; H82 12.13 9.50 17.01; H83 14.22 12.43 20.15; H84 14.44 10.79 19.51; H85 15.56 12.08 19.07; H86 14.19 14.67 19.25; H87 14.12 15.46 17.68; H88 15.48 14.40 18.06"}, "notes_on_the_results": {"doubts": ["By the surface after the step, Zn11–Cl36 formed too. The equation doesn't show that, and the energies include it.", "Another proposed path, which might be lower, came to nothing in DFT. The path has a hump, at which no saddle was found.", "This path leaves the surface 1.37 eV above its lowest form, so its reaction energy, and any rise to its products, overstate what the exchange has to cost."]}, "run_times": ["search for a molecule's low forms with the learned potential OrbMol-v2, 2 runs (2 to 16 atoms): 9 to 80 s each on 8 vCPUs (AMD EPYC).", "search for the step's paths with the learned potential PET-MAD and D3(BJ) (88 atoms): 2,750 s on 16 vCPUs (AMD EPYC).", "r²SCAN+rVV10 relaxation, with the learned potential PET-MAD choosing the steps, 11 runs (72 to 88 atoms): 28 to 272 s each on 16 vCPUs (AMD EPYC, Intel Xeon).", "r²SCAN+rVV10 single point, with a search for lower electronic states, 13 runs (72 to 88 atoms): 53 to 295 s each on 16 vCPUs (AMD EPYC, Intel Xeon, Intel Xeon 6975P-C).", "r²SCAN+rVV10 relaxation of a molecule in the DFT code, with the learned potential PET-MAD choosing the steps, 3 runs (2 to 16 atoms): 12 to 88 s each on 8 vCPUs (AMD EPYC, Intel Xeon).", "r²SCAN+rVV10 single point of a molecule in the DFT code, with a search for lower electronic states, 6 runs (2 to 16 atoms): 14 to 59 s each on 8 vCPUs (AMD EPYC, Intel Xeon).", "r²SCAN+rVV10 search for saddles and their ends in the DFT code, with the learned potential PET-MAD choosing the steps (88 atoms): 2,733 s on 16 vCPUs (AMD EPYC).", "rev-vdW-DF2 single point of a molecule in the DFT code, with a search for lower electronic states, 4 runs (2 to 16 atoms): 10 to 47 s each on 8 vCPUs (AMD EPYC, Intel Xeon).", "RPBE single point of a molecule in the DFT code, with a search for lower electronic states, 4 runs (2 to 16 atoms): 6 to 29 s each on 8 vCPUs (AMD EPYC, Intel Xeon).", "HSE06-D3(BJ) single point of a molecule in the DFT code, with a search for lower electronic states, 3 runs (2 to 16 atoms): 10 to 54 s each on 8 vCPUs (AMD EPYC, Intel Xeon).", "ωB97M-V single point of a molecule in the DFT code, with a search for lower electronic states, 3 runs (2 to 16 atoms): 25 to 167 s each on 8 vCPUs (AMD EPYC, Intel Xeon).", "rev-vdW-DF2 single point, with a search for lower electronic states, 3 runs (72 to 86 atoms): 39 to 122 s each on 16 vCPUs (AMD EPYC, Intel Xeon, Intel Xeon Platinum 8488C).", "RPBE single point, with a search for lower electronic states, 3 runs (72 to 86 atoms): 20 to 63 s each on 16 vCPUs (AMD EPYC, Intel Xeon).", "HSE06-D3(BJ) single point, with a search for lower electronic states (72 atoms): 343 s on 16 vCPUs (Intel Xeon).", "ωB97M-V single point, with a search for lower electronic states (72 atoms): 1,362 s on 16 vCPUs (Intel Xeon).", "rev-vdW-DF2 single points on 2 structures in the DFT code, with a search for lower electronic states (88 atoms): 132 s on 16 vCPUs (AMD EPYC).", "RPBE single points on 2 structures in the DFT code, with a search for lower electronic states (88 atoms): 97 s on 16 vCPUs (Intel Xeon 6975P-C).", "HSE06-D3(BJ) single points on 2 structures in the DFT code, with a search for lower electronic states (88 atoms): 29 s on one H100.", "ωB97M-V single points on 2 structures in the DFT code, with a search for lower electronic states (88 atoms): 87 s on one H100.", "r²SCAN+rVV10 force constants by finite differences in the DFT code, 3 runs (72 to 88 atoms): 291 to 1,037 s each on 16 vCPUs (AMD EPYC).", "r²SCAN+rVV10 force constants by finite differences in the DFT code, 2 runs (2 to 16 atoms): 24 to 525 s each on 8 vCPUs (AMD EPYC, Intel Xeon).", "search for bound states with the learned potential PET-MAD and D3(BJ) (88 atoms): 228 s on 16 vCPUs (Intel Xeon).", "HSE06-D3(BJ) single point, with a search for lower electronic states, 2 runs (72 to 86 atoms): 16 to 18 s each on one H100.", "ωB97M-V single point, with a search for lower electronic states (72 atoms): 36 s on one H200.", "search for low forms with the learned potential PET-MAD and D3(BJ) (86 atoms): 1,151 s on 16 vCPUs (AMD EPYC).", "ωB97M-V single point, with a search for lower electronic states (86 atoms): 41 s on one H100.", "r²SCAN+rVV10 relaxation of a molecule in the DFT code, with the learned potential OrbMol-v2 choosing the steps, 3 runs (2 to 16 atoms): 13 to 30 s each on 16 vCPUs (AMD EPYC).", "HSE06-D3(BJ) single point of a molecule in the DFT code, with a search for lower electronic states (16 atoms): 27 s on 16 vCPUs (AMD EPYC).", "ωB97M-V single point of a molecule in the DFT code, with a search for lower electronic states (16 atoms): 129 s on 16 vCPUs (AMD EPYC)."]}